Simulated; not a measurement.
{"material": "amorphous SiO₂/largely crystalline HfO₂ with an oxide layer of 75% Pm and 25% Pb", "family": "dipole layers between amorphous silica and largely crystalline hafnia", "design": {"dopant": "Pm", "codopant": "Pb", "share": 25}, "added_cations_1e14_per_cm2": {"Pb": 1.81, "Pm": 5.44}, "method": "Learned potentials made this structure. NEP89 quenched the two films, and PET-MAD relaxed them, and then, with every mass set to 25 u, melted the middle of the stack at 5000 K, held it at 3200 K for 4.5 ps, cooled it to 1400 K in 9 ps and then to 100 K, and relaxed it. r²SCAN in our DFT code at 500 eV (PAW, Γ point, dipole correction) then relaxed it for up to 12 steps, towards 0.12 eV/Å. Atoms tagged 0 stayed where the potentials put them, and those tagged 2 moved as one body. The undoped stacks' and crystalline oxides' values were calculated beforehand in our DFT code, with the same PAW files. A threshold shift is the vacuum step of a blank, which is the same stack with a layer of HfO₂, less this stack's. The learned potential is poor for open 4f shells, so it melted La in place of Pm, and only the DFT relaxation tells the two apart. There Pm is trivalent, with its 4f electrons held in the core, so their levels are left out of the gap.", "check_against_measurements": "This method missed its check: for six elements, differences between mean shifts were 0.32 V off, where 0.25 was allowed and predicting no change gives 0.44. That supports a large change's direction, and not its size. The other quantities are unchecked. No measured shift was compared for Pb. No measured shift was compared for Pm.", "limits": "There is no silicon channel, gate metal or fixed charge, and the layer was put at the interface by hand. The potentials have no explicit long-range electrostatics. PET-MAD's energies favour large dipoles more than r²SCAN's do, so it probably exaggerates differences between layers. The slab's free faces can set its gap. The melt's height is fixed by an assumed volume for each oxide, which the added thickness mostly repeats.", "note": "This is one small glass. Its step scatters from glass to glass by 0.6 to 1.2 V, depending on the layer, so only the mean of many is a prediction. A state's shares are as our DFT code divides it among the atoms, and another division would give other shares.", "caution": "Some of these results are doubtful; see the notes after them.", "zero_of_the_shifts": "The blank only adds HfO₂ to HfO₂, which should shift nothing, yet its vacuum step lies 0.26 ± 0.05 V from that of the stack with no layer, for an unknown cause. So the zero of these shifts is unsure by about that much, and those from the blank were mostly more negative than the measured ones.", "threshold_shift_of_all_cells_V": {"mean": -0.621, "standard_error": 0.069, "cells": 128, "mean_from_the_stack_with_no_layer": -0.356}, "r2SCAN": {"vacuum_step_hafnia_less_silica_eV": -0.801, "slab_gap_eV": 3.995, "highest_filled_state_shares": {"Si": 0.01, "O": 0.72, "Hf": 0.02, "Pm": 0.02, "Pb": 0.23}, "lowest_empty_state_shares": {"Si": 0.0, "O": 0.4, "Hf": 0.58, "Pm": 0.02, "Pb": 0.0}, "threshold_shift_V": -0.994, "largest_force_left_eV_per_angstrom": 0.112, "dopants": {"Pb": {"effective_coordination_number": 3.41, "oxygen_bond_angstrom": 2.37, "share_of_its_oxygens_on_Si": 0.43, "share_of_its_oxygens_on_Hf": 0.43}, "Pm": {"effective_coordination_number": 5.08, "oxygen_bond_angstrom": 2.369, "share_of_its_oxygens_on_Si": 0.37, "share_of_its_oxygens_on_Hf": 0.67}}, "Si_O_Si_bridges": 42, "oxygens_on_one_Si": 12, "O_O_bonds": 0}, "structure_from_the_learned_potentials": {"cell_angstrom": [10.5, 10.5, 29.0], "elements": "Si O O Si O O Si O O O O O O O O O O O Si Si O Si O O O O Si Si O O Si O O Si Si O Si O Si Si O O O O Si Si O O O O O O O Si Si O O O Si Si Si O O Si O O O Si O O O Si O O O O Hf O O O O Hf O O O O Hf O O O O O O Hf O Hf O O Hf O O O O Hf Hf Hf Hf Hf O Hf Hf Hf Hf O Hf Hf Hf O Hf O O O O Hf O Hf O O O O O O O O O O Hf O O Hf O Hf O O O O Pm O Pm Pm Pm Pm O Pb O O O O O Pb O O Pm", "tags": "0010011010001101100100001001101110110010011110000110110111001001011101011112112111121122221212222122122211212111212211221112211122121222112221121111111111111111111", "positions_angstrom": [[9.808, 4.388, 5.824], [6.827, 3.411, 7.618], [9.43, 6.424, 12.044], [0.954, 9.727, 6.271], [6.502, 7.398, 5.275], [4.976, 6.689, 9.638], [2.976, 4.499, 9.029], [2.878, 5.903, 8.18], [8.344, 7.359, 9.643], [0.759, 0.532, 5.285], [5.803, 4.938, 5.827], [9.678, 7.114, 7.279], [1.212, 8.461, 15.742], [3.258, 0.819, 8.982], [9.866, 4.404, 7.438], [3.255, 8.507, 9.058], [8.17, 0.715, 13.556], [4.779, 7.23, 7.112], [6.358, 0.833, 6.259], [6.886, 10.206, 13.138], [8.28, 4.0, 5.429], [10.03, 7.358, 5.716], [0.396, 3.266, 5.331], [7.738, 0.859, 7.158], [6.185, 4.335, 10.067], [0.888, 8.255, 5.59], [6.811, 3.658, 6.021], [9.656, 6.991, 10.565], [1.501, 10.186, 10.262], [4.859, 0.7, 6.975], [10.434, 4.426, 8.983], [4.238, 10.204, 10.894], [5.41, 5.74, 12.175], [3.263, 0.778, 7.41], [5.78, 3.267, 8.871], [3.532, 4.794, 10.555], [3.914, 7.117, 8.455], [10.159, 9.804, 7.293], [5.119, 1.109, 11.031], [6.037, 6.415, 6.47], [4.265, 3.652, 8.436], [10.104, 2.38, 13.596], [5.887, 1.821, 9.657], [1.503, 3.866, 8.989], [5.074, 5.435, 10.661], [0.844, 1.93, 6.136], [7.196, 6.24, 7.629], [6.655, 10.052, 5.278], [10.175, 5.834, 5.149], [10.054, 0.471, 11.836], [0.024, 5.939, 9.654], [2.39, 1.992, 6.699], [10.283, 8.49, 10.732], [10.411, 10.077, 10.517], [7.415, 8.677, 5.672], [7.374, 8.726, 12.827], [9.492, 3.534, 9.926], [9.338, 0.288, 9.437], [9.21, 0.554, 7.805], [8.287, 7.394, 8.047], [9.78, 0.783, 13.418], [6.299, 2.237, 5.414], [8.869, 8.301, 5.028], [3.034, 9.939, 9.829], [10.222, 1.77, 7.336], [1.986, 2.963, 14.645], [6.507, 0.586, 11.745], [1.576, 9.668, 14.713], [7.6, 8.695, 7.315], [5.715, 10.318, 14.208], [2.43, 9.941, 6.939], [0.403, 3.159, 14.836], [6.849, 5.162, 20.166], [2.558, 0.267, 15.347], [8.589, 3.948, 17.835], [6.228, 9.021, 23.961], [2.326, 1.78, 16.68], [7.789, 6.706, 17.761], [2.73, 9.023, 23.963], [9.79, 7.809, 19.737], [5.497, 7.034, 14.942], [7.92, 10.291, 19.686], [7.211, 5.12, 15.748], [4.475, 6.618, 21.958], [3.848, 0.95, 17.795], [8.735, 10.267, 17.837], [4.473, 2.62, 23.535], [9.727, 6.582, 23.92], [0.977, 9.342, 22.149], [2.727, 3.768, 23.972], [5.307, 8.504, 17.494], [6.224, 1.327, 23.905], [2.768, 0.039, 20.319], [2.727, 10.458, 22.429], [0.969, 1.372, 21.95], [6.229, 10.458, 22.432], [4.473, 1.367, 21.949], [5.116, 3.043, 15.012], [9.728, 10.462, 22.435], [9.728, 9.025, 23.967], [7.463, 3.827, 13.155], [4.478, 9.34, 22.144], [7.977, 1.371, 21.953], [4.479, 7.874, 23.539], [1.046, 1.403, 19.902], [8.194, 3.643, 19.753], [0.974, 2.62, 23.54], [0.844, 6.399, 19.727], [6.222, 3.769, 23.962], [3.671, 4.291, 18.844], [8.034, 6.842, 19.81], [9.169, 5.607, 16.623], [7.98, 7.874, 23.54], [6.946, 8.442, 19.79], [6.225, 5.208, 22.438], [2.726, 5.209, 22.445], [6.994, 3.299, 15.017], [7.914, 1.919, 16.093], [0.978, 7.876, 23.544], [9.725, 1.329, 23.91], [2.582, 5.375, 20.217], [4.631, 5.972, 18.145], [10.09, 2.655, 19.431], [9.727, 5.212, 22.446], [7.98, 6.62, 21.957], [5.915, 6.741, 16.842], [9.819, 0.054, 20.343], [7.714, 1.767, 19.093], [7.978, 4.094, 22.152], [7.981, 9.343, 22.147], [2.624, 2.625, 19.781], [2.727, 6.581, 23.916], [5.169, 3.122, 19.323], [2.723, 1.327, 23.9], [0.976, 4.095, 22.157], [6.23, 6.578, 23.91], [9.214, 1.793, 17.58], [0.202, 6.166, 17.797], [4.472, 4.091, 22.147], [7.975, 2.622, 23.539], [9.724, 3.771, 23.972], [4.345, 1.372, 19.74], [5.939, 0.165, 20.272], [0.973, 6.623, 21.962], [0.212, 2.366, 16.246], [10.283, 4.635, 15.012], [4.272, 8.148, 19.592], [9.138, 7.002, 15.187], [8.081, 2.672, 11.378], [3.757, 3.886, 13.389], [7.435, 6.524, 13.523], [0.655, 6.841, 13.897], [9.586, 5.211, 20.32], [5.761, 0.107, 16.446], [0.088, 10.388, 14.446], [2.709, 5.988, 13.568], [4.392, 2.268, 11.808], [1.971, 8.897, 13.36], [0.947, 0.764, 17.952], [4.122, 7.789, 13.213], [2.016, 7.91, 19.122], [2.852, 3.616, 17.218], [0.27, 8.888, 17.793]]}, "structure_after_r2SCAN": {"cell_angstrom": [10.5, 10.5, 29.0], "elements": "Si O O Si O O Si O O O O O O O O O O O Si Si O Si O O O O Si Si O O Si O O Si Si O Si O Si Si O O O O Si Si O O O O O O O Si Si O O O Si Si Si O O Si O O O Si O O O Si O O O O Hf O O O O Hf O O O O Hf O O O O O O Hf O Hf O O Hf O O O O Hf Hf Hf Hf Hf O Hf Hf Hf Hf O Hf Hf Hf O Hf O O O O Hf O Hf O O O O O O O O O O Hf O O Hf O Hf O O O O Pm O Pm Pm Pm Pm O Pb O O O O O Pb O O Pm", "tags": "0010011010001101100100001001101110110010011110000110110111001001011101011112112111121122221212222122122211212111212211221112211122121222112221121111111111111111111", "positions_angstrom": [[9.808, 4.388, 5.824], [6.827, 3.411, 7.618], [9.496, 6.454, 12.024], [0.954, 9.727, 6.271], [6.502, 7.398, 5.275], [4.977, 6.693, 9.635], [2.974, 4.496, 9.029], [2.878, 5.903, 8.18], [8.339, 7.315, 9.64], [0.759, 0.532, 5.285], [5.803, 4.938, 5.827], [9.678, 7.114, 7.279], [1.265, 8.362, 15.552], [3.282, 0.822, 8.977], [9.866, 4.404, 7.438], [3.252, 8.507, 9.048], [8.137, 0.582, 13.453], [4.779, 7.23, 7.112], [6.358, 0.833, 6.259], [6.857, 10.086, 12.999], [8.28, 4.0, 5.429], [10.03, 7.358, 5.716], [0.396, 3.266, 5.331], [7.738, 0.859, 7.158], [6.196, 4.342, 10.044], [0.888, 8.255, 5.59], [6.811, 3.658, 6.021], [9.681, 6.968, 10.523], [1.5, 10.225, 10.208], [4.859, 0.7, 6.975], [10.428, 4.375, 8.983], [4.239, 10.202, 10.879], [5.432, 5.716, 12.158], [3.263, 0.778, 7.41], [5.784, 3.273, 8.868], [3.539, 4.8, 10.554], [3.914, 7.117, 8.455], [10.159, 9.804, 7.293], [5.122, 1.107, 10.982], [6.037, 6.415, 6.47], [4.265, 3.652, 8.436], [10.054, 2.296, 13.472], [5.923, 1.817, 9.623], [1.51, 3.841, 8.982], [5.09, 5.428, 10.64], [0.844, 1.93, 6.136], [7.196, 6.24, 7.629], [6.655, 10.052, 5.278], [10.175, 5.834, 5.149], [10.022, 0.405, 11.777], [0.025, 5.887, 9.638], [2.39, 1.992, 6.699], [10.335, 8.455, 10.578], [10.422, 10.045, 10.46], [7.415, 8.677, 5.672], [7.304, 8.609, 12.633], [9.493, 3.456, 9.898], [9.317, 0.279, 9.423], [9.21, 0.554, 7.805], [8.287, 7.394, 8.047], [9.741, 0.695, 13.358], [6.299, 2.237, 5.414], [8.869, 8.301, 5.028], [3.035, 9.939, 9.823], [10.222, 1.77, 7.336], [2.023, 2.876, 14.327], [6.52, 0.557, 11.652], [1.541, 9.57, 14.492], [7.6, 8.695, 7.315], [5.681, 10.202, 14.066], [2.43, 9.941, 6.939], [0.462, 3.105, 14.616], [6.936, 5.059, 19.877], [2.57, 0.174, 15.024], [8.666, 3.872, 17.556], [6.331, 8.928, 23.652], [2.425, 1.663, 16.382], [7.849, 6.647, 17.495], [2.832, 8.931, 23.654], [9.861, 7.738, 19.452], [5.591, 7.007, 14.752], [8.027, 10.164, 19.392], [7.26, 5.068, 15.497], [4.577, 6.525, 21.65], [3.975, 0.852, 17.461], [8.858, 10.131, 17.556], [4.575, 2.528, 23.226], [9.829, 6.489, 23.611], [1.079, 9.25, 21.841], [2.829, 3.676, 23.664], [5.341, 8.425, 17.305], [6.326, 1.235, 23.597], [2.887, -0.07, 20.008], [2.829, 10.365, 22.121], [1.071, 1.28, 21.641], [6.331, 10.366, 22.124], [4.575, 1.275, 21.641], [5.146, 3.025, 14.796], [9.83, 10.37, 22.127], [9.831, 8.933, 23.659], [7.524, 3.769, 12.951], [4.58, 9.248, 21.835], [8.079, 1.279, 21.645], [4.581, 7.782, 23.231], [1.153, 1.304, 19.596], [8.29, 3.542, 19.458], [1.076, 2.528, 23.231], [0.936, 6.331, 19.436], [6.324, 3.676, 23.654], [3.753, 4.175, 18.558], [8.115, 6.749, 19.531], [9.235, 5.544, 16.376], [8.082, 7.782, 23.232], [6.991, 8.318, 19.553], [6.327, 5.116, 22.13], [2.828, 5.117, 22.137], [7.024, 3.245, 14.801], [7.991, 1.868, 15.845], [1.08, 7.784, 23.236], [9.827, 1.237, 23.602], [2.652, 5.28, 19.916], [4.686, 5.916, 17.952], [10.205, 2.553, 19.112], [9.829, 5.119, 22.138], [8.082, 6.528, 21.649], [5.967, 6.672, 16.641], [9.933, -0.036, 20.037], [7.842, 1.643, 18.816], [8.08, 4.002, 21.844], [8.083, 9.25, 21.839], [2.739, 2.523, 19.506], [2.829, 6.489, 23.607], [5.274, 3.008, 18.971], [2.825, 1.234, 23.592], [1.078, 4.003, 21.849], [6.332, 6.486, 23.602], [9.303, 1.672, 17.298], [0.262, 6.165, 17.509], [4.574, 3.999, 21.839], [8.077, 2.53, 23.231], [9.826, 3.679, 23.663], [4.455, 1.265, 19.434], [6.052, 0.086, 19.961], [1.075, 6.53, 21.653], [0.324, 2.326, 16.036], [10.381, 4.595, 14.783], [4.333, 8.012, 19.328], [9.166, 6.931, 14.949], [8.129, 2.489, 11.305], [3.769, 3.871, 13.259], [7.49, 6.446, 13.392], [0.692, 6.782, 13.764], [9.688, 5.117, 20.015], [5.897, -0.01, 16.279], [0.039, 10.312, 14.397], [2.734, 5.908, 13.485], [4.395, 2.282, 11.722], [1.783, 8.793, 13.106], [1.084, 0.607, 17.658], [4.12, 7.698, 13.12], [2.098, 7.85, 18.857], [2.936, 3.517, 16.932], [0.382, 8.811, 17.591]]}, "notes_on_the_results": {"known_limit": "Where our DFT code holds a lanthanide's 4f shell in the core, it uses pslibrary's PAW files with an added f projector. That projector was set by agreement with VASP, so a repeat in VASP isn't wholly independent. "}, "run_times": ["melt and quench of 2 cells with the learned potential PET-MAD, 64 runs (163 atoms): 2,333 to 4,987 s each on 4 vCPUs (AMD EPYC, Intel Xeon).", "r²SCAN relaxation in our DFT code, 128 runs (163 atoms): 156 to 1,598 s each on 16 vCPUs (AMD EPYC, Intel Xeon).", "HSE06 single point in our DFT code, 4 runs (163 atoms): 1,265 to 1,348 s each on 16 vCPUs (AMD EPYC, Intel Xeon)."]}